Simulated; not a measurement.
{"formula": "MgBeS2", "space_group": "I-42d", "property": "point defect", "of": {"defect": "interstitial Be"}, "method": {"name": "HSE06 supercell at one k-point, with the atoms held where r²SCAN left them after a search in PBEsol, and corrected for its size", "program": "VASP 6.6.1, with our DFT code for the band gap and the permittivities, and pydefect 0.10.1 for the correction", "known_error": "This sort of defect wasn't checked systematically, but donors' levels deeper than 0.1 eV were 0.3 eV from measured ones on average, and anion vacancies' 0.5 eV."}, "notes": ["Charges from +2 to 0 were calculated, in a supercell of 48 atoms whose images lie 9.9 Å apart. There, at one mean-value k-point, away from Γ, VASP relaxed seven defect structures with PBEsol, and then, with r²SCAN, the best at each charge that the defect held. A relaxation stops, often at its first step in the second functional, once it is predicted to gain under 4 meV more in the first or 8 meV in the second, and that gain is counted. One that runs out of steps may have up to 50 meV left. The size correction (after Kumagai and Oba) uses a static permittivity of 7.1 to 7.4 by axis.", "Only its likeliest places were calculated, so a lower one may have been missed. Only the nearest neighbours are listed, so longer bonds may be left out.", "The remaining notes are on the crystal's structure and ground state.", "The gap in r²SCAN is typically 20 to 30% too narrow, by our tests."], "caution": "Some of these results are doubtful; see the notes after them.", "values": {"host_band_gap_eV": 4.18, "stable_charges": [2, 0], "further_charges_may_be_stable": true, "transition_levels": [{"charges": "+2/0", "above_valence_band_eV": 3.25, "below_conduction_band_eV": 0.93}]}, "structure": {"cell": {"a": 5.361, "c": 10.105}, "sites": [["Mg", "4a", 0, 0, 0], ["Be", "4b", 0, 0, 0.5], ["S", "8d", 0.2986, 0.25, 0.125]], "relaxed_in": "r²SCAN", "starting_structure": "a calculated one from the Alexandria database"}, "ground_state": {"method": "r²SCAN", "program": "our DFT code", "energy_above_hull_meV_per_atom": 63, "magnetic_order": "none"}, "notes_on_the_results": {"notes": ["VASP then ran HSE06 on four of the defect's structures and on the perfect cell, with the atoms held. Those are the states that were stable in r²SCAN or might become so, and the hybrid hasn't tested any other charge. The valence-band top is the perfect cell's highest level, moved by r²SCAN's step from its k-point to the true top, and the gap of 4.2 eV is HSE06's by our DFT code.", "As the Fermi level rises through the gap, the defect's charge goes from +2 to 0. (+2/0) lies 3.25 eV above the valence-band top and 0.93 eV below the conduction-band bottom. It takes more than one electron at once (negative U), and there the charge +1 lies 0.15 eV higher. No negative state was found to be stable in the gap.", "Counting from the valence-band top, the study from r²SCAN's energies, in the same gap, has (+2/+1) at 3.06 eV; (+1/0) unsettled at 3.50 eV. That study's energy at a charge of +1 isn't plain r²SCAN's, whose self-interaction tends to spread a carrier. The trapped electron's energy is taken from its orbital, as calculated in the same structure without that carrier. Not all of that study's levels are settled.", "At a charge of +2, it has 4 S at 2.12 to 2.16 Å. At a charge of 0, it has 2 Be at 2.01 to 2.05 Å, 3 S at 2.11 to 2.16 Å and 2 Mg at 2.48 to 2.54 Å, and one Be atom has moved 0.9 Å towards it.", "With self-interaction taken out, the study in r²SCAN traps an electron 1.12 eV from the conduction-band bottom, at a charge of +1. Methods can differ by half an eV or more on such a carrier, even on one structure.", "No run was made at a negative charge, since the search stops where PBEsol shows no level of the defect's own for more electrons, so such a state isn't ruled out.", "HSE06 often makes so wide a gap too narrow, by a few tenths of an eV or, in the widest, by over 2 eV, so levels may lie further from one edge or both than is given, and one just inside the true gap may be missed."]}, "run_times": {"this_property": ["Our DFT code, r²SCAN single point (8 atoms, 75 k-points): 3 s on 4 vCPUs (Intel Xeon 6975P-C).", "Our DFT code, HSE06 single point (8 atoms, 32 k-points): 5 s on 16 vCPUs (AMD EPYC).", "Our DFT code, r²SCAN single point with band energies (8 atoms, 147 k-points, bands at 4 k-points): 3 s on 4 vCPUs (Intel Xeon 6975P-C).", "Our DFT code, r²SCAN DFPT Γ-point phonons, permittivity and Born charges with their ground state (8 atoms, 75 k-points, further k-points of its own for the field's response): 24 s on 4 vCPUs (AMD EPYC).", "pydefect, finite-size charge corrections, 16 runs: 1 to 4 s each on 4 vCPUs (AMD EPYC), summing to 38 s.", "Its runs, timed or not, include those on the perfect crystal, and the semilocal search for the defect's structures."]}}